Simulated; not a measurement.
{"formula": "Rb6US6", "space_group": "R-3", "property": "band gap", "method": {"name": "HSE06, without phonons or spin–orbit coupling, but for the values that name the coupling", "program": "dft", "known_error": "In our three tests on gaps that end in an empty f level, HSE06 without spin–orbit coupling lay 0 to 1.1 eV above the measured optical gap."}, "notes": ["HSE06's band edges were sought on its k-mesh, at points where the ground state's bands lie at or near their edges, and where its own levels pointed to a narrower gap. So a place that symmetry doesn't fix is usually taken from those bands, and is only rough.", "The change that spin–orbit coupling makes to the gap is from HSE06 made self-consistent with it.", "Coordinates of k are in the reciprocal axes of the conventional cell."], "caution": "The crystal's structure or ground state is in some doubt; see the notes after the results.", "structure": {"cell": {"a": 13.049, "c": 7.916}, "sites": [["Rb", "18f", 0.055, 0.2696, 0.6181], ["U", "3a", 0, 0, 0], ["S", "18f", 0.031, 0.1774, 0.1853]], "relaxed_in": "r²SCAN+rVV10", "starting_structure": "a guess, made by putting other elements into another crystal's structure, and relaxing or resizing it with learned potentials"}, "values": {"band_gap_eV": 2.41, "gap_type": "indirect, but nearly direct", "valence_top_at": "near k = (0.2, −0.04, 0.55)", "conduction_bottom_at": "zone-boundary point k = (0, 1, 0.5)", "least_direct_gap_eV": 2.42, "least_direct_gap_at": "zone-boundary point k = (0.5, 0, 0.5)", "band_gap_with_spin_orbit_eV": 2.14, "gap_type_with_spin_orbit": "direct, or nearly so", "least_direct_gap_with_spin_orbit_eV": 2.14}, "ground_state": {"method": "r²SCAN+rVV10", "program": "dft", "energy_above_hull_meV_per_atom": 0, "band_gap_eV": 1.23, "band_gap_with_spin_orbit_eV": 1.07, "magnetic_order": "none"}, "notes_on_the_results": {"notes": ["The remaining notes are on the crystal's structure and ground state.", "The crystal's relaxation moved far from the starting structure."]}, "run_times": {"this_property": ["HSE06 single point with band energies, 2 runs (13 atoms): 72 s (3×3×3 k-mesh, bands at 4 k-points) and 2.9 min (54 k-points, bands at 3 k-points) on 16 vCPUs.", "HSE06+SOC single point with band energies (13 atoms, 3×3×3 k-mesh, bands at 4 k-points): 7.5 min on 32 vCPUs (Intel Xeon).", "Together these used 5.1 vCPU-hours."]}}